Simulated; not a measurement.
{"formula": "TbMn4Al8", "space_group": "I4/mmm", "property": "surface energy and work function", "of": {"face": "(1 0 1)", "terminations": ["half a plane of Al, with Al at 0.28 Å and Mn2Al2 at 0.98 Å beneath it as cut", "half a plane of Al, with TbMn2Al2 at 1.23 Å beneath it as cut"]}, "method": {"name": "r²SCAN on a slab", "program": "our DFT code", "known_error": "In our r²SCAN tests on four faces of Fe and Ni, work functions were 0.25 to 1.0 eV too low, and Fe's mean surface energy matched measurement; other magnets' are untested."}, "notes": ["The slab was started in the crystal's magnetic order, and no other was tried at the face.", "The surface stress is rough: in our test on one face of a metal, it went from 0.8 to 1.9 N/m with the mesh and the thickness.", "The moments are sizes, for each element's outermost atoms, however deep those lie. Each is within a sphere whose radius is about 0.4 of its atom's shortest bond, so a change in that bond at the face changes the value by that alone.", "The cut leaves half of one plane on each side, and a face that ends in a whole plane can have very different values.", "The cut breaks 21.9 Al–Al (2.76 to 3.23 Å), 17.5 Mn–Al (2.57 to 2.69 Å), 11.0 Tb–Al (3.05 to 3.22 Å), 4.4 Mn–Mn (2.54 Å) and 4.4 Tb–Mn (3.39 Å) bonds per nm², for the two new faces together.", "The slab's two sides differ, so its energy and stress are their means, and any pair of numbers is in the order of the terminations.", "The slab is bare and stoichiometric. A learned potential (PET-OMat) chose its cut and starting positions, from which r²SCAN relaxed it, with its middle held. A reconstruction may have been missed, and no other thickness was tried.", "The remaining notes are on the crystal's structure and ground state.", "Tb is calculated as trivalent, with its 4f electrons held in the core, so their moment and levels are left out. Its PAW file is pslibrary's, regenerated with an added f projector that was set by agreement with VASP.", "A non-collinear magnetic order, of which none was calculated, may be lower.", "r²SCAN can give a metal moments that are too large, or that the real one lacks, and can choose the wrong order."], "caution": "The crystal's structure or ground state is in some doubt; see the notes after the results.", "values": {"mean_surface_energy_J_per_m2": 1.62, "work_function_eV": [4.3, 3.96], "mean_tensile_surface_stress_averaged_over_directions_N_per_m": 0.2, "outer_atoms_move_out_from_slab_middle_A": [{"Al": -0.09}, {"Al": -0.03}], "moment_within_spheres_of_topmost_atoms_μB": [{"Mn": {"least": 3.18, "greatest": 3.59}}, {"Mn": {"least": 3.62, "greatest": 3.96}}], "their_moment_within_spheres_in_the_crystal_μB": [{"Mn": 2.75}, {"Mn": 2.75}]}, "structure": {"cell": {"a": 8.897, "c": 5.088}, "sites": [["Tb", "2a", 0, 0, 0], ["Mn", "8f", 0.25, 0.25, 0.25], ["Al", "8i", 0.3423, 0, 0], ["Al", "8j", 0.2787, 0.5, 0]], "relaxed_in": "r²SCAN", "starting_structure": "a calculated one from the Materials Project", "slab": {"atoms": 78, "thickness_A": 13.3, "surface_cell": {"a": 8.9, "b": 10.25, "gamma": 90.0}}}, "ground_state": {"method": "r²SCAN", "program": "our DFT code", "energy_above_hull_meV_per_atom": 0, "magnetic_order_without_4f_moments": "antiferromagnetic"}, "notes_on_the_results": {"notes": ["Another cut of this face gives 1.64 J/m², as the mean of its two sides.", "The remaining notes are on the crystal's structure and ground state.", "Against the structure on which the magnetic orders were first compared, the lowest one's relaxation strains the crystal by up to 2.2% and shifts atoms by up to 0.04 Å."]}, "run_times": {"this_property": ["The learned potential PET-OMat, first guess at the structure, which DFT may not use (26 atoms): 10 s on 4 vCPUs (AMD EPYC).", "The learned potential PET-OMat, screening and relaxations of candidate slabs, 4 runs: from 52 s (at most 96 atoms, 1 face) to 3.1 min (at most 191 atoms, 6 faces) on 16 vCPUs (AMD EPYC), summing to 6.2 min.", "Our DFT code, r²SCAN relaxation in a fixed cell, 5 runs (spin-polarised, cell with vacuum, 5 steps): from 1.9 min (52 atoms, 24 k-points) to 6.2 min (78 atoms, 20 k-points) on 16 vCPUs (AMD EPYC), summing to 17 min.", "Our DFT code, r²SCAN single point, 8 runs (spin-polarised): from 58 s (26 atoms, 616 k-points) to 9.2 min (78 atoms, 42 k-points, cell with vacuum) on 16 vCPUs (AMD EPYC), summing to 26 min.", "Together these used 13 vCPU-hours.", "These runs were for 5 cuts of its faces together."]}}